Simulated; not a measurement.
{"title": "Diffusion of Ag through RuTi, by Ti vacancies", "series": ["Ag in intermetallic compounds, on a host atom's site", "Guests in RuTi, on the Ti site"], "method": "Plane-wave PAW DFT in our DFT code, in a neutral periodic cell of the ideal crystal, of fixed size, at 0 K, with no zero-point energy or spin–orbit coupling. The learned potential PET-OMat-S 1.0 proposed starting structures, and gives none of the values. r²SCAN relaxed them with quicker settings: a 2×2×2 k-mesh, a smearing of 0.2 eV, coarser grids, larger cores for a host's late metals, and plane waves that fade out around 390 eV. r²SCAN's energies are single points at those structures, on a 5×5×5 mesh (interpolated from a coarser one) with that cutoff at 450 eV and a search for lower electronic and magnetic states, and are extrapolated from a smearing of 0.1 eV to none. PBEsol, RPBE and optB86b-vdW gave single points on the coarse mesh, with spin only where r²SCAN has moments and with those structures stretched to each one's own lattice, and take r²SCAN's correction for the mesh.", "search": "The potential found 15 forms and tried 56 paths between them. r²SCAN then made 13 relaxations, screened the saddles that could matter by single points, and made 3 climbing-image elastic bands, from bent starts. No saddle's vibrations were calculated. The search allows one vacancy, within 5.6 Å of the guest, and at most one host atom on a wrong site, so it leaves out clusters of vacancies. This is diffusion through the perfect lattice, while in a real film grain boundaries are often much faster.", "definitions": "The migration barrier is the highest saddle of the lowest path found on which the guest can travel without end, over the defect's lowest form. The pair has to travel as a whole, so the vacancy must also get round the guest, or leave it and come back. A binding energy is positive where the two attract. The activation energies are the highest saddle over the lone guest on its site, with and without the cost of making the vacancy, and hold at low temperature while few guests are paired. But where a vacancy costs less than the binding energy, most guests on these sites are paired in equilibrium, so the one with equilibrium vacancies counts from the pair, and equals the migration barrier. Clusters aren't allowed for. A guest that prefers another sort of site has to pay that difference too. A removed host atom goes to a reservoir at either of two limits. Each is where the host meets that pure element (hexagonal close-packed Ru; hexagonal close-packed Ti) or, if that comes first, where the other element's vacancies cost nothing. Each method has its own limits, which are named as in r²SCAN. These are outer bounds, which ignore antisites, the host's other compounds and any that the guest would form. A relaxation volume is by how much the defect would swell a free crystal, and directions are on the conventional cell's three axes.", "known_errors": "Against measurements, the main method's activation energies with equilibrium vacancies, taken at a pure element's chemical potential or midway between the two and not at these records' narrower limits, were 51% off on average (2.25 eV, and at worst 101% too high, for Mo in MoSi₂) for 10 cases in TiC, ZrC, NbC, NiAl, MoSi₂, TiSi₂, CoSi₂ and TiN, and 9 were too high. That misses our mark for the values. The other functionals erred alike. The cell's size and the search's limits explain a part. The rest, which wasn't tested, is probably that real samples are off stoichiometry, and diffuse by clusters of defects or along boundaries. So diffusion in a real film may be many decades faster. The barrier wasn't checked apart from the other terms. In tests, a final mesh 1.6 times as dense moved 9 barriers by 0.01 eV on average (0.4% of their size, and 0.03 eV at most), and 21 vacancies' formation energies by 0.03 eV on average (1.4% of their size, and 0.13 eV at most). Cells of twice the size moved 14 barriers by 0.09 eV on average (3.0% of their size, and 0.39 eV at most), and 12 vacancies' formation energies by 0.07 eV on average (2.3% of their size, and 0.29 eV at most). VASP in our DFT code's place moved 7 barriers by 0.01 eV on average (0.3% of their size, and 0.02 eV at most), and 4 vacancies' formation energies by 0.01 eV on average (0.3% of their size, and 0.02 eV at most). The search can miss a lower path or form. Of 53 routes that a test searched again, twice as hard and with other potentials, 4 ended with a saddle or a resting form over 0.1 eV lower, and 2 with one that much higher, by up to 23% of the barrier. Binding energies are less sure in proportion. The denser mesh moved 7 of them by 0.03 eV on average (9% of their size, and 0.06 eV at most), and the larger cells moved 10 by 0.04 eV (10%, and 0.14 eV at most).", "doubts": ["Some of these results are doubtful; see the notes after them."], "host": {"name": "RuTi", "structure": "CsCl type", "space_group": "Pm-3m (221)", "r²SCAN lattice constants, Å": [3.066, 3.066, 3.066], "r²SCAN bulk modulus, GPa": 229, "supercell": "108 sites, at least 13.01 Å from their images", "formation energy, eV per atom": {"r²SCAN": -0.85, "PBEsol": -0.75, "RPBE": -0.74, "optB86b-vdW": -0.76}, "r²SCAN mean Bader charges, e": {"Ru": -1.45, "Ti": 1.45}, "r²SCAN chemical potentials, in eV from the pure elements'": {"Ru-rich": {"Ru": 0.0, "Ti": -1.7}, "Ti-rich": {"Ru": -1.7, "Ti": 0.0}}}, "values": {"migration barrier, eV": {"r²SCAN": 2.57, "PBEsol": 2.61, "RPBE": 2.37, "optB86b-vdW": 2.54}, "vacancy's formation energy, eV": {"against pure Ti": {"r²SCAN": 3.86, "PBEsol": 3.66, "RPBE": 3.38, "optB86b-vdW": 3.44}, "Ru-rich": {"r²SCAN": 2.16, "PBEsol": 2.15, "RPBE": 1.9, "optB86b-vdW": 1.91}, "Ti-rich": {"r²SCAN": 3.86, "PBEsol": 3.66, "RPBE": 3.38, "optB86b-vdW": 3.44}}, "activation energy with equilibrium vacancies, eV": {"Ru-rich": {"r²SCAN": 5.02, "PBEsol": 5.2, "RPBE": 4.62, "optB86b-vdW": 4.89}, "Ti-rich": {"r²SCAN": 6.72, "PBEsol": 6.71, "RPBE": 6.1, "optB86b-vdW": 6.42}}, "binding energy of the lowest pair, eV": {"r²SCAN": -0.29, "PBEsol": -0.44, "RPBE": -0.34, "optB86b-vdW": -0.44}, "activation energy at a fixed concentration of vacancies, eV": {"r²SCAN": 2.86, "PBEsol": 3.05, "RPBE": 2.71, "optB86b-vdW": 2.98}, "r²SCAN binding energy of a pair 5.31 Å apart, eV": -0.3, "the path's highest hop that moves the guest": {"in which": "the guest moves 2.99 Å", "its top over the lowest pair, eV": {"r²SCAN": 2.32, "PBEsol": 2.49, "RPBE": 2.13, "optB86b-vdW": 2.37}}, "directions": "That barrier is for travel in all three dimensions.", "agreement": "r²SCAN, PBEsol, RPBE and optB86b-vdW put the migration barrier from 2.37 to 2.61 eV, a spread of 9% of r²SCAN's value."}, "rates": {"about": "Each is log₁₀ of a rate in s⁻¹, as ν exp(−E/kT) with that functional's energy. ν is 5.6 THz, the frequency in a sine-shaped well of the limiting hop's r²SCAN height, length and mass. That leaves out the entropy and the number of equivalent hops, which can add two or more decades, and an error of 0.1 eV is 0.75 decades at 400 °C.", "one pair's passages over the highest saddle": {"100 °C": {"r²SCAN": -21.9, "PBEsol": -22.5, "RPBE": -19.3, "optB86b-vdW": -21.5}, "400 °C": {"r²SCAN": -6.5, "PBEsol": -6.8, "RPBE": -5.0, "optB86b-vdW": -6.3}, "800 °C": {"r²SCAN": 0.7, "PBEsol": 0.5, "RPBE": 1.6, "optB86b-vdW": 0.8}}}, "the lowest form, in r²SCAN": {"form": "The guest is on a site of Ti, 0.01 Å from its centre. Empty site: Ti (4.3 Å from the guest).", "guest's nearest atoms' distances, Å": {"Ru": [2.75, 2.75, 2.75, 2.75, 2.75, 2.75, 2.76, 2.76], "Ti": [2.97, 2.97, 2.99, 2.99, 2.99, 3.0]}, "guest's Bader charge, e": -0.37, "guest's Bader volume, Å³": 15.6, "guest's moment, μB": 0.0, "relaxation volume, Å³": -4.3, "atoms around the guest (x y z from it, Å)": "Ru 1.57 -1.61 1.57; Ru 1.57 1.61 1.57; Ru -1.60 -1.58 1.59; Ru -1.60 1.58 1.59; Ru 1.59 -1.58 -1.59; Ru 1.59 1.58 -1.59; Ru -1.60 1.59 -1.60; Ru -1.60 -1.58 -1.60; Ti 0.01 -2.97 0.01; Ti 0.01 2.97 0.01; Ti 0.09 0.00 2.98; Ti 2.99 0.00 0.09; Ti 0.00 0.00 -2.99; Ti -3.00 0.00 -0.01"}, "the highest saddle, in r²SCAN": {"on a hop in which": "an atom of Ti moves 2.88 Å", "that atom's nearest atoms' distances, Å": {"Ru": [2.35, 2.35, 2.39, 2.4]}, "guest's nearest atoms' distances, Å": {"Ru": [2.73, 2.73, 2.73, 2.73, 2.78, 2.78, 2.79, 2.79], "Ti": [2.97, 2.99, 3.03, 3.03, 3.05, 3.3]}, "guest's Bader charge, e": -0.33, "guest's Bader volume, Å³": 16.0, "guest's moment, μB": 0.0, "relaxation volume, Å³": 1.5, "atoms around the guest (x y z from it, Å)": "Ru -1.76 -1.38 -1.56; Ru 1.76 -1.38 -1.56; Ru -1.61 -1.52 1.61; Ru 1.61 -1.52 1.61; Ru -1.59 1.66 -1.56; Ru 1.59 1.66 -1.56; Ru 1.57 1.65 1.60; Ru -1.57 1.65 1.60; Ti 0.00 -0.01 -2.97; Ti 0.00 0.03 2.99; Ti 3.03 0.09 0.05; Ti -3.03 0.09 0.05; Ti 0.00 3.05 0.01; Ti 0.00 -2.94 -1.50"}, "path": {"about": "Energies here are r²SCAN's with the quicker settings, over form A, which is the lowest with the final ones. These hops can be repeated without end, and each round advances the guest by 2.17 Å along [1 0 -1] on average.", "forms": {"A": {"energy, eV": 0.0, "form": "The guest is on a site of Ti, 0.01 Å from its centre. Empty site: Ti (4.3 Å from the guest)."}, "B": {"energy, eV": 0.06, "form": "The guest is on a site of Ti, 0.04 Å from its centre. Empty site: Ti (3.0 Å from the guest)."}}, "hops": [{"from": "A", "to": "B", "in which": "an atom of Ti moves 2.88 Å", "top, eV": 2.54}, {"from": "B", "to": "B", "in which": "the guest moves 2.99 Å", "top, eV": 2.31}, {"from": "B", "to": "A", "in which": "an atom of Ti moves 2.88 Å", "top, eV": 2.54}]}, "notes_on_the_results": {"doubts": ["In r²SCAN the guest and a vacancy on the Ti sites still repel by 0.30 eV when 5.31 Å apart. If that comes from the cell's size, that site's solution, binding and activation energies are off by up to as much.", "A host atom's hop limits the path, and atoms can take wrong sites well under its top. Cycles with two host atoms on wrong sites weren't tried, so the barrier is an upper bound."]}, "run_times": ["r²SCAN relaxation of the perfect supercell, in our DFT code (108 atoms): 68 s on 16 vCPUs (AMD EPYC).", "r²SCAN single points at the full cutoff, on the fine mesh with a search for lower electronic states, and on the coarse mesh, in our DFT code, 2 runs (107 to 108 atoms): 961 to 984 s each on 16 vCPUs (AMD EPYC).", "single points in PBEsol, RPBE, optB86b-vdW, in our DFT code, 2 runs (107 to 108 atoms): 192 to 217 s each on 8 vCPUs (AMD EPYC).", "relaxations of a reference crystal or molecule in each functional, in our DFT code, 8 runs (1 to 2 atoms): 6 to 16 s each on 8 vCPUs (AMD EPYC, Intel Xeon).", "a search for forms and paths with the learned potential PET-OMat-S 1.0, which only proposes structures (107 atoms): 473 s on 8 vCPUs (AMD EPYC).", "a stretch of the search for the lowest path, which is many r²SCAN relaxations and elastic bands, in our DFT code (107 atoms): 99 s on one H100.", "r²SCAN single points at the full cutoff, on the fine mesh with a search for lower electronic states, and on the coarse mesh, in our DFT code, 5 runs (107 to 108 atoms): 41 to 55 s each on one H100.", "single points in PBEsol, RPBE, optB86b-vdW, in our DFT code, 2 runs (107 to 108 atoms): 16 to 27 s each on one H100.", "a search for single sites' forms with the learned potential PET-OMat-S 1.0, which only proposes structures, 2 runs (107 to 108 atoms): 64 to 243 s each on 4 vCPUs (AMD EPYC).", "r²SCAN relaxations of one site, in our DFT code, 2 runs (107 to 108 atoms): 75 to 157 s each on 8 vCPUs (AMD EPYC)."]}